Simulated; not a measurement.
{"title": "HF breaking the Si–Si dimer bond of (*Si)₂(*SiH)SiF, with a second HF as the proton's relay, on Si(100)-(2×1), with one H on each dimer atom", "sort": "cleavage of a dimer bond", "process": "chemical etching, by neutral molecules or atoms in a vacuum, with no ions, light or solvent", "equation": "(*Si)₂(*SiH)SiF + HF(g) + HF(g) → (*Si)₂SiF₂ + *SiH₂ + HF(g)", "notation": "A star marks an atom that is bound to the rest of the solid, a dot a dangling bond, and (g) one molecule or atom in the gas.", "surface": "Si(100)-(2×1), with one H on each dimer atom. On the reacting Si atom, F took the place of H.", "molecules": ["HF, hydrogen fluoride"], "series": [{"series": "A molecule breaks one of a surface atom's bonds (the etchant: HF; the surface: Si(100)-(2×1), with one H on each dimer atom; the site: 1; the bond: to *SiH (a dimer bond); the atom's end groups: F; the atom's bonds to the solid: 3)", "what_changes": "the proton's relay", "here": "HF"}, {"series": "A molecule breaks one of a surface atom's bonds (the etchant: HF; the proton's relay: HF; the surface: Si(100)-(2×1), with one H on each dimer atom; the site: 1; the atom's end groups: F; the atom's bonds to the solid: 3; the kind of bond: one to the solid)", "what_changes": "the bond", "here": "to *SiH (a dimer bond)"}, {"series": "A molecule breaks one of a surface atom's bonds (the etchant: HF; the proton's relay: HF; the atom's end groups: F; the atom's bonds to the solid: 3; the kind of bond: one to the solid)", "what_changes": "the surface and its site, and where an atom has unlike bonds the one that breaks", "here": "Si(100)-(2×1), with one H on each dimer atom; site 1; (*Si)₂(*SiH)SiF; bond to *SiH (a dimer bond)"}, {"series": "A molecule breaks one of a surface atom's bonds (the etchant: HF; the proton's relay: HF; the surface: Si(100)-(2×1), with one H on each dimer atom; the site: 1; the atom's end groups at first: F; the kind of bond: one to the solid; the earlier steps' gas: HF)", "what_changes": "the number of earlier steps on that atom, and where an atom has unlike bonds the one that breaks", "here": "0, (*Si)₂(*SiH)SiF, bond to *SiH (a dimer bond)"}], "method": {"slab": "The slab was cut from the bulk crystal, with 7 atomic layers and an H-capped back. The lowest 2 layers and their H are held. For this record DFT relaxed all but the 32 held atoms of the slab's 80 (Si₅₆H₂₃F), in a periodic cell of 10.87 by 10.87 Å at 90° (1.18 nm²) that is 27.5 Å high.", "dft": "Plane-wave PAW DFT, with a cutoff of 570 eV (around which the plane waves fade out), a 2×2 mesh of k-points shifted from Γ by 0.5 and 0.5 of a step, Gaussian smearing of 0.01 eV and a dipole correction. Each gas is one molecule in a box, at the same cutoff. Structures were converged on r²SCAN+rVV10's own forces, to 0.03 eV/Å unless a doubt says otherwise, by our optimiser, in which a learned potential only chooses the next point. Each energy is then a single point with a search for lower electronic states, magnetic ones included. The values in HSE06-D3(BJ), rev-vdW-DF2, RPBE and ωB97M-V are such single points on r²SCAN+rVV10's structures, and not those methods' own minima or saddles. RPBE has no dispersion term, so can put a state that dispersion binds, as it does a large adsorbed molecule, far too high.", "search": "Paths were searched with the potential PET-MAD (PET-MAD-S 1.6, learned from r²SCAN without spin), with D3(BJ) added. From 1 choice of reacting atoms it relaxed 175 poses with the bonds half made, tried to climb from 27 of them to saddles, and drove the bonds from 16 other starts, and found 9 paths, repeats included. 3 of the lowest paths were then tried in DFT. The record gives one that runs downhill from the gas if there is one, and otherwise the lowest, preferring those without side reactions. Each saddle has a negative curvature in DFT, and was followed down on both sides. A lower path, or another reaction altogether, may exist. Any barrier between the gas and the path's start wasn't searched for in DFT. Beside those counts, a second search from 35 new starts, with another learned potential, offered DFT two further paths. The path that is given came from it. The lowest product was also sought by a second search, from new starts.", "clusters": "A value “on a cluster” is the slab's in ωB97M-V, plus the named method's less ωB97M-V's on H15F3Si9, which is cut from each structure around the reacting atoms, with H on its 12 cut bonds. A gas is its own cluster. Those runs are the DFT code's, all-electron and scalar-relativistic, with the functionals in x2c-TZVPPall with added diffuse functions, and with no counterpoise correction. CCSD(T) is on restricted Hartree–Fock orbitals, with a frozen core and frozen natural orbitals, in x2c-TZVPPall, and MP2 adds the step to x2c-QZVPPall with diffuse functions, without extrapolating. Whatever the cluster leaves out, such as most of a molecule's binding by dispersion, stays the hybrid's. As a test of the cut, the change from r²SCAN+rVV10 to ωB97M-V in the barrier differs by 0.01 eV between cluster and slab, or 0% of that value. The lowest product has a cluster of its own, around its reacting atoms and any other changed bonds, which is cut from the surface before the step too. No test of that cut is given.", "zero_point_terms": "They are harmonic, from the vibrations of 12 atoms at and around the reacting bonds, with all the others held.", "warnings": "The optimiser's points go through the program's interface for dynamics, which can warn of a trajectory's energy whenever the search jumps to an unrelated structure. A real change of electronic state at a given structure shows against its single point, and is then listed as a doubt."}, "known_errors": ["Where 17 saddles from the same search were set against experiments, mostly for small molecules on silicon and metals, r²SCAN+rVV10's energy from the gas was off by 0.38 eV on average (70% of their mean size), and too low in 16. Against seven measured activation energies of eliminations from silanes, halodisilanes and germanes in the gas, r²SCAN+rVV10 with zero-point terms was off by 0.18 eV on average (8%), and missed our mark on the changes between like reactions (0.28 eV off, or about 100% of their mean size). On those molecules ωB97M-V (7%) and CCSD(T) (5%) met our marks. The highest step of one atom's removal didn't predict the measured activation energies of eight whole etches of Si and SiO₂, and missed our mark. Three of those, all by halogens or their atoms, had a stage for which no path to a stable product was found, and the other five were off by 0.8 eV on average (about 80%).", "In a random 44 steps with a whole barrier, a harder search from another seed moved that by a mean 0.04 eV (3%), and lowered no highest saddle by over 0.05 eV, but in two it found only a barrier 0.3 or 0.5 eV (5 or 48%) higher. Of eight with a partial or stray path, it lowered one by 1.05 eV (75% of those barriers' mean). Of 11 with no barrier, it gave a saddle in one. ", "Energies are electronic ones, extrapolated to no smearing, with no zero-point, thermal or entropy terms and no spin–orbit coupling. They hold for this slab and coverage, and the slab's size wasn't varied for this case."], "doubts": ["This is the flat monohydride, whereas a wafer that was last cleaned in HF is rougher and richer in H.", "Some of these results are doubtful; see the notes after them."], "reacting_bonds": {"mechanism_searched": "The reacting Si atom gains F, and the Si atom from which it parts gains H. The proton goes by way of a second HF, which takes it and gives up one of its own.", "site_and_mechanism": "by a relay", "bonds_to_form": ["Si49–F81", "F83–H82", "Si52–H84"], "bonds_to_break": ["F81–H82", "F83–H84", "Si49–Si52"]}, "outcome": "One saddle was found on the path.", "values": [{"quantity": "barrier, with further reactions", "definition": "The energy of the saddle less that of the adsorbed complex. The path itself starts 0.21 eV above the latter, and no barrier between those two was calculated. It isn't that of the equation as written, since other bonds have changed too (in the saddle, H75–H84 formed).", "eV": {"r²SCAN+rVV10": 1.37, "CCSD(T) on a cluster": 1.8, "HSE06-D3(BJ)": 1.54, "rev-vdW-DF2": 1.29, "RPBE": 1.54, "ωB97M-V": 1.64}, "agreement": "The slab's 4 methods with dispersion span 0.35 eV, or 26% of r²SCAN+rVV10's value.", "zero_point_term_to_add_eV": {"r²SCAN+rVV10": -0.12}}, {"quantity": "saddle's energy from the gas, with further reactions", "definition": "The energy of the saddle less that of the reactants apart. It's negative where the saddle lies below the gas's level. It isn't that of the equation as written, since other bonds have changed too (in the saddle, H75–H84 formed).", "eV": {"r²SCAN+rVV10": 0.64, "CCSD(T) on a cluster": 1.18, "HSE06-D3(BJ)": 0.91, "rev-vdW-DF2": 0.65, "RPBE": 1.29, "ωB97M-V": 0.97}, "agreement": "The slab's 4 methods with dispersion agree on the sign, and span 0.33 eV, or 52% of r²SCAN+rVV10's value. RPBE, without dispersion, has the same sign as r²SCAN+rVV10.", "zero_point_term_to_add_eV": {"r²SCAN+rVV10": 0.03}}, {"quantity": "reverse barrier, with further reactions", "definition": "The energy of the saddle less that of the path's end. It isn't that of the equation as written, since other bonds have changed too (in the saddle, H75–H84 formed; in the path's end, H75–H84 formed).", "eV": {"r²SCAN+rVV10": 0.57, "CCSD(T) on a cluster": 0.92, "HSE06-D3(BJ)": 0.71, "rev-vdW-DF2": 0.55, "RPBE": 0.5, "ωB97M-V": 0.9}, "agreement": "The slab's 4 methods with dispersion span 0.35 eV, or 61% of r²SCAN+rVV10's value.", "zero_point_term_to_add_eV": {"r²SCAN+rVV10": -0.01}}, {"quantity": "adsorption energy", "definition": "The energy of the adsorbed complex less that of the reactants apart. It's negative where the gas binds, before it reacts. Only places near the reacting sites were searched.", "eV": {"r²SCAN+rVV10": -0.73, "rev-vdW-DF2": -0.65, "RPBE": -0.26}, "zero_point_term_to_add_eV": {"r²SCAN+rVV10": 0.15}}, {"quantity": "reaction energy", "definition": "The energy of the products apart less that of the reactants apart. It's negative where the step releases energy. The surface after was relaxed from this path's end, and may not be in its lowest form.", "eV": {"CCSD(T) on a cluster": 0.5, "HSE06-D3(BJ)": 0.54, "rev-vdW-DF2": 0.38, "RPBE": 0.88, "ωB97M-V": 0.36}, "zero_point_term_to_add_eV": {"r²SCAN+rVV10": -0.03}}, {"quantity": "reaction energy to the lowest product found", "definition": "The same equation's energy, to the lowest product of a separate search over sites and conformers, which a learned potential proposed and DFT relaxed. No path to that product was calculated. This case's series take this value. Its route or site: by a relay. In it Si49 is bonded to F81, F80, Si48 and Si41; Si52 is bonded to H84, H75, Si43 and Si44; F81 is bonded to Si49; H84 is bonded to Si52.", "eV": {"r²SCAN+rVV10": -1.59, "CCSD(T) on a cluster": -1.57, "HSE06-D3(BJ)": -1.38, "rev-vdW-DF2": -1.43, "RPBE": -0.97, "ωB97M-V": -1.64}, "agreement": "The slab's 4 methods with dispersion agree on the sign, and span 0.26 eV, or 16% of r²SCAN+rVV10's value. RPBE, without dispersion, has the same sign as r²SCAN+rVV10."}, {"quantity": "reaction energy before anything leaves, with further reactions", "definition": "The energy of the path's end less that of the reactants apart. It isn't that of the equation as written, since other bonds have changed too (in the path's end, H75–H84 formed).", "eV": {"r²SCAN+rVV10": 0.06, "CCSD(T) on a cluster": 0.26, "HSE06-D3(BJ)": 0.2, "rev-vdW-DF2": 0.09, "RPBE": 0.79, "ωB97M-V": 0.06}, "agreement": "The slab's 4 methods with dispersion agree on the sign, and span 0.14 eV. RPBE, without dispersion, has the same sign as r²SCAN+rVV10.", "zero_point_term_to_add_eV": {"r²SCAN+rVV10": 0.04}}, {"quantity": "desorption energy of what leaves, with further reactions", "definition": "The energy of the products apart less that of the path's end. It includes the surface's relaxation afterwards, and no barrier to it was searched for. In r²SCAN+rVV10 its surface after the step lies 1.96 eV above the lowest product found, so a better way to the gas may need up to that much less. It isn't that of the equation as written, since other bonds have changed too (in the path's end, H75–H84 formed).", "eV": {"r²SCAN+rVV10": 0.31, "CCSD(T) on a cluster": 0.24, "HSE06-D3(BJ)": 0.34, "rev-vdW-DF2": 0.29, "RPBE": 0.09, "ωB97M-V": 0.29}, "agreement": "The slab's 4 methods with dispersion agree on the sign, and span 0.05 eV, or 16% of r²SCAN+rVV10's value. RPBE, without dispersion, has the same sign as r²SCAN+rVV10.", "zero_point_term_to_add_eV": {"r²SCAN+rVV10": -0.07}}], "notes": ["No rate is given, since the barrier or the vibrations that were calculated don't support one.", "HSE06-D3(BJ)'s values are less sure, since the program warned of the surface after the step (dispersion reference change)."], "states": {"about": "All of these are r²SCAN+rVV10's, unless a key names another method. An atom's number is its place in the cell, and a bonded neighbour is any atom within about 1.3 times the sum of the covalent radii, which at a saddle can be a mere contact. Energies count from the surface before the step, with any arriving gas far away. An imaginary wavenumber is from DFT's curvature along a direction that the optimiser's model gave, so its size is a lower limit. Stiff vibrations are the harmonic ones above 1300 cm⁻¹, of the atoms around the reacting bonds alone. Bader's charges are left out where their basins were doubtful, and on a slab with covalent bonds between like atoms, where their signs can mislead. Löwdin's are on another scale, and are too positive by the electrons that their orbitals miss, as their mean shows. A slab's gap and edges are those of the whole thin slab at its k-points, surface states and underside included, so they aren't the material's own. Those points omit Γ, so they can overstate even the slab's gap, and serve only to compare states. Where a molecule has no bound empty level, its LUMO is a state of its box. The dipole is the whole cell's, and is positive where its positive end is on top.", "in_order": [{"state": "the surface before the step", "is": "a minimum", "lengths_Å": {"Si49–Si52": 2.41}, "stiff_vibrations_per_cm": [2159], "bonded_neighbours_Å": {"Si49": "F80 1.61, Si48 2.35, Si41 2.35, Si52 2.41", "Si52": "H75 1.49, Si43 2.35, Si44 2.35, Si49 2.41"}, "loewdin_charges_e": {"Si49": 0.7, "Si52": 0.12, "mean of all atoms": 0.04}, "gap_eV": {"r²SCAN+rVV10": 1.65, "HSE06-D3(BJ)": 2.08}, "band_edges_from_the_vacuum_eV": {"r²SCAN+rVV10": {"highest_filled": -5.43, "lowest_empty": -3.78}, "HSE06-D3(BJ)": {"highest_filled": -5.68, "lowest_empty": -3.6}}, "dipole_e_Å": -0.09}, {"state": "the first arriving gas", "is": "a molecule of HF", "lengths_Å": {"F81–H82": 0.92}, "stiff_vibrations_per_cm": [4095], "bonded_neighbours_Å": {"F81": "H82 0.92", "H82": "F81 0.92"}, "loewdin_charges_e": {"F81": -0.46, "H82": 0.53, "mean of all atoms": 0.04}, "homo_lumo_gap_eV": {"r²SCAN+rVV10": 9.73, "HSE06-D3(BJ)": 10.74}}, {"state": "the second arriving gas", "is": "a molecule of HF", "lengths_Å": {"F83–H84": 0.92}, "stiff_vibrations_per_cm": [4095], "bonded_neighbours_Å": {"F83": "H84 0.92", "H84": "F83 0.92"}, "loewdin_charges_e": {"F83": -0.46, "H84": 0.53, "mean of all atoms": 0.04}, "homo_lumo_gap_eV": {"r²SCAN+rVV10": 9.73, "HSE06-D3(BJ)": 10.74}}, {"state": "the adsorbed complex", "is": "a minimum off the path, the lowest that was found with the gas whole, which may lie at another site", "energy_eV": -0.73, "lengths_Å": {"F83–H82": 1.64, "F81–H82": 0.94, "F83–H84": 0.94, "H84–F80": 1.61, "F83–F80": 2.53}, "stiff_vibrations_per_cm": [2178, 3568, 3698], "bonded_neighbours_Å": {"F80": "Si49 1.65", "F81": "H82 0.94", "H82": "F81 0.94", "F83": "H84 0.94", "H84": "F83 0.94"}, "loewdin_charges_e": {"F80": -0.47, "F81": -0.48, "H82": 0.49, "F83": -0.44, "H84": 0.5, "mean of all atoms": 0.04}, "gap_eV": {"r²SCAN+rVV10": 1.64, "HSE06-D3(BJ)": 2.08}, "dipole_e_Å": -0.19}, {"state": "the path's start", "is": "a minimum", "energy_eV": -0.53, "lengths_Å": {"Si49–F81": 3.34, "F83–H82": 1.71, "Si52–H84": 2.79, "F81–H82": 0.94, "F83–H84": 0.94, "Si49–Si52": 2.42}}, {"state": "the saddle", "is": "a saddle", "energy_eV": 0.64, "lengths_Å": {"Si49–F81": 1.87, "F83–H82": 1.04, "Si52–H84": 2.09, "F81–H82": 1.28, "F83–H84": 1.34, "Si49–Si52": 2.47}, "angles_deg": {"H82–F81–Si49": 120, "Si52–Si49–F81": 85, "F81–H82–F83": 168, "H84–F83–H82": 97, "F83–H84–Si52": 135, "Si49–Si52–H84": 92}, "imaginary_wavenumber_per_cm": 506, "stiff_vibrations_per_cm": [1546, 2009, 2550], "bonded_neighbours_Å": {"Si49": "F80 1.62, F81 1.87, Si41 2.38, Si48 2.45, Si52 2.47", "Si52": "H75 1.68, Si43 2.32, Si44 2.35, Si49 2.47", "F81": "Si49 1.87", "H82": "F83 1.04", "F83": "H82 1.04", "H84": "H75 0.89"}, "loewdin_charges_e": {"Si49": 0.9, "Si52": 0.19, "F81": -0.48, "H82": 0.47, "F83": -0.42, "H84": 0.29, "mean of all atoms": 0.04}, "gap_eV": {"r²SCAN+rVV10": 1.51, "HSE06-D3(BJ)": 1.94}, "dipole_e_Å": -0.13, "other_bonds_since_the_reactants": "H75–H84 formed"}, {"state": "the path's end", "is": "a minimum", "energy_eV": 0.06, "lengths_Å": {"Si49–F81": 1.63, "F83–H82": 0.94, "Si52–H84": 1.9, "F81–H82": 1.68, "F83–H84": 2.27, "Si49–Si52": 3.08}, "stiff_vibrations_per_cm": [3606, 3733], "bonded_neighbours_Å": {"Si49": "F80 1.63, F81 1.63, Si41 2.35, Si48 2.35", "Si52": "H84 1.90, Si43 2.33, Si44 2.34", "F81": "Si49 1.63", "H82": "F83 0.94", "F83": "H82 0.94", "H84": "H75 0.79, Si52 1.90"}, "loewdin_charges_e": {"Si49": 1.12, "Si52": 0.04, "F81": -0.47, "H82": 0.49, "F83": -0.47, "H84": 0.13, "mean of all atoms": 0.04}, "gap_eV": {"r²SCAN+rVV10": 1.6, "HSE06-D3(BJ)": 2.04}, "dipole_e_Å": -0.12, "other_bonds_since_the_reactants": "H75–H84 formed, and Si52–H75 parted"}, {"state": "the surface after the step", "is": "a minimum", "lengths_Å": {"Si49–F81": 1.6, "Si52–H84": 1.64, "Si49–Si52": 3.85}, "stiff_vibrations_per_cm": [1569, 2353], "bonded_neighbours_Å": {"Si49": "F81 1.60, F80 1.60, Si41 2.34, Si48 2.34", "Si52": "H84 1.64, H75 1.74, Si44 2.39, Si43 2.39", "F81": "Si49 1.60", "H84": "H75 0.90, Si52 1.64"}, "loewdin_charges_e": {"Si49": 1.22, "Si52": 0.03, "F81": -0.47, "H84": 0.1, "mean of all atoms": 0.04}, "gap_eV": {"r²SCAN+rVV10": 1.71, "HSE06-D3(BJ)": 2.15}, "band_edges_from_the_vacuum_eV": {"r²SCAN+rVV10": {"highest_filled": -5.45, "lowest_empty": -3.74}, "HSE06-D3(BJ)": {"highest_filled": -5.71, "lowest_empty": -3.56}}, "dipole_e_Å": -0.11, "other_bonds_since_the_reactants": "H75–H84 formed"}, {"state": "the leaving gas", "is": "a molecule of HF", "lengths_Å": {"F83–H82": 0.92}, "stiff_vibrations_per_cm": [4092], "bonded_neighbours_Å": {"H82": "F83 0.92", "F83": "H82 0.92"}, "loewdin_charges_e": {"H82": 0.53, "F83": -0.46, "mean of all atoms": 0.04}, "homo_lumo_gap_eV": {"r²SCAN+rVV10": 9.74, "HSE06-D3(BJ)": 10.74}}]}, "structures": {"about": "Positions in Å of the reacting groups and the atoms that hold them, with the vacuum along +z. The minima and saddles are r²SCAN+rVV10's. The slab is periodic in its plane, so two bonded atoms may be printed a cell apart.", "the path's start": "Si41 4.16 6.73 13.75; Si43 4.00 1.42 13.70; Si44 6.74 4.16 13.74; Si48 1.42 4.00 13.71; Si49 3.21 4.92 14.93; Si52 4.93 3.21 14.91; H75 5.30 2.76 16.29; F80 2.75 5.28 16.43; F81 5.44 5.57 17.34; H82 4.89 5.02 17.86; F83 4.21 3.55 18.42; H84 4.48 3.07 17.66", "the saddle": "Si41 4.13 6.75 13.77; Si43 3.97 1.36 13.67; Si44 6.74 4.16 13.72; Si48 1.52 4.05 13.76; Si49 3.24 5.05 15.18; Si52 4.84 3.23 14.75; H75 5.41 2.46 16.13; F80 2.15 5.27 16.36; F81 4.46 5.58 16.50; H82 4.92 4.72 17.33; F83 5.31 3.91 17.83; H84 5.34 3.08 16.77", "the path's end": "Si41 4.16 6.76 13.74; Si43 4.04 1.38 13.72; Si44 6.76 4.11 13.72; Si48 1.40 4.00 13.75; Si49 2.66 5.51 15.03; Si52 4.82 3.32 14.75; H75 5.81 2.21 16.01; F80 1.53 6.62 15.38; F81 3.03 5.19 16.59; H82 4.54 4.97 17.28; F83 5.42 4.78 17.55; H84 5.50 2.80 16.44"}, "notes_on_the_results": {"doubts": ["By the path's end, H75–H84 formed, and Si52–H75 parted too. The equation doesn't show that, and the energies include it.", "The surface after the step has H84 on the far side of Si52 from the bond that parted. "]}, "run_times": ["r²SCAN+rVV10 relaxation, with the learned potential PET-MAD choosing the steps, 9 runs (80 to 84 atoms): 25 to 111 s each on 16 vCPUs (AMD EPYC).", "r²SCAN+rVV10 single point, with a search for lower electronic states, 12 runs (80 to 84 atoms): 44 to 247 s each on 16 vCPUs (AMD EPYC, Intel Xeon).", "search for the step's paths with the learned potential PET-MAD and D3(BJ) (84 atoms): 1,945 s on 16 vCPUs (AMD EPYC).", "starts for a second search with the learned potential PET-MAD and D3(BJ) (84 atoms): 334 s on 8 vCPUs (AMD EPYC).", "searches for saddles and their ends with a learned potential, and not DFT (84 atoms): 38 s on one shared H100.", "single points on a second search's paths with the learned potential PET-MAD and D3(BJ) (84 atoms): 86 s on 4 vCPUs (AMD EPYC).", "r²SCAN+rVV10 relaxation of a molecule in the DFT code, with the learned potential PET-MAD choosing the steps, 2 runs (2 atoms): 11 to 26 s each on 8 vCPUs (AMD EPYC).", "r²SCAN+rVV10 single point of a molecule in the DFT code, with a search for lower electronic states, 2 runs (2 atoms): 17 to 27 s each on 8 vCPUs (AMD EPYC).", "r²SCAN+rVV10 search for saddles and their ends in the DFT code, with the learned potential PET-MAD choosing the steps (84 atoms): 501 s on 16 vCPUs (AMD EPYC).", "search for the lowest product with the learned potential PET-MAD and D3(BJ), 2 runs (82 to 84 atoms): 173 to 368 s each on 16 vCPUs (AMD EPYC, Intel Xeon).", "first guesses at the step's saddles with the learned potential PET-MAD and D3(BJ) (82 atoms): 273 s on 16 vCPUs (AMD EPYC).", "relaxations with a learned potential, and not DFT (82 atoms): 25 s on one shared H100.", "checks of the proposed structures with the learned potential PET-MAD and D3(BJ) (82 atoms): 16 s on 8 vCPUs (AMD EPYC).", "rev-vdW-DF2 single point, with a search for lower electronic states, 2 runs (80 to 82 atoms): 45 to 60 s each on 16 vCPUs (AMD EPYC).", "RPBE single point, with a search for lower electronic states, 2 runs (80 to 82 atoms): 42 to 64 s each on 16 vCPUs (AMD EPYC, Intel Xeon).", "HSE06-D3(BJ) single point, with a search for lower electronic states, 2 runs (80 to 82 atoms): 14 to 19 s each on one H200.", "ωB97M-V single point, with a search for lower electronic states, 2 runs (80 to 82 atoms): 35 to 39 s each on one H200.", "rev-vdW-DF2 single point of a molecule in the DFT code, with a search for lower electronic states, 2 runs (2 atoms): 9 to 22 s each on 8 vCPUs (AMD EPYC).", "RPBE single point of a molecule in the DFT code, with a search for lower electronic states, 2 runs (2 atoms): 6 to 12 s each on 8 vCPUs (AMD EPYC).", "HSE06-D3(BJ) single point of a molecule in the DFT code, with a search for lower electronic states, 2 runs (2 atoms): 12 to 23 s each on 8 vCPUs (AMD EPYC).", "ωB97M-V single point of a molecule in the DFT code, with a search for lower electronic states, 2 runs (2 atoms): 30 to 63 s each on 8 vCPUs (AMD EPYC).", "rev-vdW-DF2 single points on 4 structures in the DFT code, with a search for lower electronic states (84 atoms): 201 s on 16 vCPUs (AMD EPYC).", "RPBE single points on 4 structures in the DFT code, with a search for lower electronic states (84 atoms): 115 s on 16 vCPUs (AMD EPYC).", "HSE06-D3(BJ) single points on 4 structures in the DFT code, with a search for lower electronic states (84 atoms): 61 s on one H200.", "ωB97M-V single points on 4 structures in the DFT code, with a search for lower electronic states (84 atoms): 157 s on one H200.", "r²SCAN+rVV10 force constants by finite differences in the DFT code, 5 runs (80 to 84 atoms): 421 to 660 s each on 16 vCPUs (AMD EPYC).", "r²SCAN+rVV10 force constants by finite differences in the DFT code, 2 runs (2 atoms): 25 to 52 s each on 8 vCPUs (AMD EPYC).", "single points of a molecule or a capped cluster in HSE06-D3(BJ), ωB97M-V, r²SCAN+rVV10, in a triple-zeta basis, in the DFT code, 8 runs (2 to 27 atoms): 3 to 68 s each on 8 vCPUs (AMD EPYC).", "CCSD(T) of a molecule or a capped cluster in a triple-zeta basis, with MP2 in a quadruple-zeta one, in the DFT code, 6 runs (23 to 27 atoms): 114 to 346 s each on 32 vCPUs (AMD EPYC, Intel Xeon).", "CCSD(T) of a molecule or a capped cluster in a triple-zeta basis, with MP2 in a quadruple-zeta one, in the DFT code, 2 runs (2 atoms): 4 to 7 s each on 8 vCPUs (AMD EPYC)."]}